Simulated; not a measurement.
{"formula": "C12S2Cl10", "space_group": "C2/c", "property": "effective masses", "method": {"name": "r²SCAN+rVV10 without spin–orbit coupling or phonons, as the bare bands' conductivity masses, averaged over each edge's carriers at 300 K", "program": "The DFT code and BoltzTraP2 26.3.1"}, "notes": ["A carrier's mass is the harmonic mean over directions.", "The distance to the next band is the least at one k-point, among the states within 0.1 eV of the edge.", "Values are capped at 50 mₑ. A heavier mass is only rough, and the interpolation's noise can make it far too light.", "Coordinates of k are in the reciprocal axes of the conventional cell.", "The remaining notes are on the crystal's structure and ground state.", "In a crystal of molecules, the gap in r²SCAN+rVV10 was typically 35 to 45% narrower than by G₀W₀ in our tests."], "caution": "Some of these results are doubtful; see the notes after them.", "values": {"electron_mass_mₑ": 1.9, "electron_masses_by_direction_mₑ": {"at 10° from [101]": 1.2, "along b": 2.6, "at 14° from [10−1]": 3.4}, "electron_density_of_states_mass_mₑ": 1.9, "effective_density_of_conduction_states_at_300_K_per_cm3": 6.4e+19, "conduction_bottom_at": "zone-boundary point k = (1, 0, 0)", "distance_to_the_next_conduction_band_eV": 0.05, "hole_mass_mₑ": 4.0, "hole_masses_by_direction_mₑ": {"along [101]": 2.1, "along b": 3.7, "at 5° from [10−1]": "over 50"}, "hole_density_of_states_mass_mₑ": 5.8, "effective_density_of_valence_states_at_300_K_per_cm3": 3.5e+20, "valence_top_at": "near k = (0, 0.5, 0)", "distance_to_the_next_valence_band_eV": 0.0}, "structure": {"cell": {"a": 15.091, "b": 8.615, "c": 14.062, "beta": 110.72}, "sites": [["C", "8f", 0.0785, 0.1698, 0.3738], ["C", "8f", 0.1052, 0.3212, 0.3588], ["C", "8f", 0.1411, 0.0455, 0.3856], ["C", "8f", 0.1979, 0.3474, 0.3617], ["C", "8f", 0.2328, 0.0734, 0.3867], ["C", "8f", 0.2385, 0.2755, 0.6253], ["S", "8f", 0.021, 0.4737, 0.3284], ["Cl", "8f", 0.0322, 0.1328, 0.1231], ["Cl", "8f", 0.1053, 0.1408, 0.8933], ["Cl", "8f", 0.1265, 0.2416, 0.6243], ["Cl", "8f", 0.1888, 0.4235, 0.0948], ["Cl", "8f", 0.2344, 0.4675, 0.8503]], "relaxed_in": "r²SCAN+rVV10", "starting_structure": "a measured one from the Crystallography Open Database"}, "ground_state": {"method": "r²SCAN+rVV10", "program": "dft", "energy_above_hull_meV_per_atom": 123, "magnetic_order": "none"}, "notes_on_the_results": {"notes": ["Holes, whose edge lies at a point near k = (0, 0.5, 0): 2.12 mₑ along [101], 3.73 along b and 91 at 5° from [10−1], with a harmonic mean of 3.99. Their density-of-states mass, with all bands and valleys, is 5.83 mₑ. At the edge's own wavevector, the next band lies 0.16 eV lower. Among the states within 0.1 eV of the edge, that vertical distance falls to zero.", "The remaining notes are on the crystal's structure and ground state.", "Its volume ends 5% smaller than in the measured structure from which it began. The calculation leaves out thermal and zero-point expansion."], "on_the_method": {"known_error": "We have no test on crystals of molecules or on bands as narrow as its holes', whose masses depend strongly on the functional, and whose real carriers often hop as small polarons."}}, "run_times": {"this_property": ["r²SCAN+rVV10 single point with band energies, 6 runs (48 atoms, 15 k-points): from 8 s (bands at 1 k-point) to 4.4 min (bands at 320 k-points) on 16 vCPUs (Intel Xeon), summing to 13 min.", "BoltzTraP2, band interpolation and Boltzmann transport (48 atoms, 11 bands, 425 irreducible k-points): 3 s on 4 vCPUs (Intel Xeon).", "Together these used 3.5 vCPU-hours."]}}